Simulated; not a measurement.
{"formula": "NaClO4", "space_group": "Cmcm", "property": "large polarons", "method": {"name": "r²SCAN, by Fröhlich's model and Feynman's solution of it, from the band masses, the Born charges and the vibrations at Γ", "program": "dft", "known_error": "In our tests on six simple semiconductors and halides, the electrons' coupling lay within 20% of the value that follows from measurements in five (listed by Devreese, arXiv:cond-mat/0004497) and was half of it in CuCl (whose measured phonon we took from memory), and holes, edges of d or f bands and compounds of Pb, Bi or Po weren't tested."}, "notes": ["Masses are in electron masses, at the polar phonons' energy from each band edge, and α is the Fröhlich coupling. The model leaves out short-range forces, which can trap a carrier whatever its α.", "Here k is in the reciprocal vectors of the cell that is given.", "The remaining notes are on the crystal's structure and ground state.", "The gap in r²SCAN is typically 20 to 30% too narrow, by our tests."], "caution": "Some of these results are doubtful; see the notes after them.", "values": {"electron_frohlich_coupling": 3.86, "electron_polaron_binding_meV": 169, "electron_polaron_mass_m_e": 1.5, "hole_frohlich_coupling": null, "hole_polaron_binding_meV": null, "hole_polaron_mass_m_e": null, "mean_longitudinal_polar_phonon_meV": 41}, "structure": {"cell": {"a": 7.051, "b": 6.375, "c": 7.044}, "sites": [["Na", "4c", 0, 0.1571, 0.25], ["Cl", "4c", 0, 0.6605, 0.25], ["O", "8f", 0, 0.2057, 0.5842], ["O", "8g", 0.1664, 0.5274, 0.25]], "relaxed_in": "r²SCAN", "starting_structure": "a measured one from the Crystallography Open Database"}, "ground_state": {"method": "r²SCAN", "program": "dft", "energy_above_hull_meV_per_atom": 66, "magnetic_order": "none"}, "notes_on_the_results": {"notes": ["ε∞ is 2.17 and ε₀ is 4.87, and 1/ε∞ − 1/ε₀, as a mean over directions, is 0.254. The longitudinal polar modes that screen most lie between 22 and 148 meV. One mean stands for them only roughly.", "Electrons, at Γ: the conductivity mass is 0.61, and α uses ⟨√m⟩² = 0.61. Summed over the polar modes, α is 3.86, and with a mean phonon of 41 meV the length √(ħ/2mω) is 12.3 Å. The polaron is bound by 169 meV, and its mass is 1.5.", "Holes, at the zone-boundary point k = (1, 0, 0): the conductivity mass is 4.8, and α uses ⟨√m⟩² = 6.1. Summed over the polar modes, α is 11.96, and with a mean phonon of 42 meV the length √(ħ/2mω) is 3.8 Å. The polaron is bound by 761 meV, and its mass is 5500. With the band's anisotropy, the coupling is taken to add to the polaron's mass as α = 16.29 would in a round band. By direction and band, the masses run from about 2.1 to 31 or more, so one mass stands for them only roughly. The polaron's binding and mass are unsure, since so strongly coupled a carrier may well trap itself and hop, which a large polaron's model doesn't describe. None of these numbers for the holes counts as a value, since in r²SCAN another valley at a point near k = (0.5, 0.5, 0), or a flat stretch of the band, lies within 0.05 eV of their edge, and the model leaves that out."]}, "run_times": {"this_property": ["r²SCAN DFPT Γ-point phonons, permittivity and Born charges with their ground state (12 atoms, 72 k-points, further k-points of its own for the field's response): 16 s on 16 vCPUs (AMD EPYC).", "r²SCAN single point with band energies, 5 runs (12 atoms, 72 k-points): from 8 s (bands at 22 k-points) to 11 s (bands at 56 k-points) on 4 vCPUs (AMD EPYC), summing to 49 s.", "Together these used 7.5 vCPU-minutes."]}}